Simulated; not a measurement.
{"formula": "Sr2UNpO6", "space_group": "P2_1/c", "property": "Mössbauer parameters", "of": {"nucleus": "237Np"}, "method": {"name": "r²SCAN", "program": "dft", "known_error": "In our tests its isomer shifts missed 6 measured ones by 6 mm/s on average, of a range of 92."}, "notes": ["The parameters are for atoms at rest. They are calculated with harder PAW data than usual. Velocities are for the γ ray of 59.54 keV. They are calculated without the U, on the structure and in the magnetic order that r²SCAN+U gave. The coupling is eQVzz, for the ground level's tabulated quadrupole moment Q of +3886 mb (Stone, IAEA, INDC(NDS)-0833, 2021).", "The isomer shift is against NpAl₂, from the density at the nucleus by a straight line that is fitted to the measured shifts of 6 sites. So few sites, of which only one is in a metal, make the known error itself unsure. The one of Np(VI) was missed by 16 mm/s when it was left out of the fit. We haven't compared this nucleus's calculated couplings with measured ones.", "Spin–orbit coupling is left out, which can move the gradients at and beside U and Np. In our tests it moved some heavy elements' by next to nothing, and Bi's in Bi₂Se₃ by over half.", "The gradients are those of the magnetic state, whose order, uneven filling of the orbitals or slight distortion can give a site a gradient or an asymmetry that the structure's symmetry forbids.", "The remaining notes are on the crystal's structure and ground state.", "The ground state's moments on uranium and neptunium are the spins alone, without the orbital moments that spin–orbit coupling brings. The real moments on uranium and neptunium, and their order, may be quite different, or they may vanish.", "In our tests on UO₂, CeO₂ and CeF₃, the gap in r²SCAN+U was about 1 to 3 eV too narrow (against the measured gaps in Chen and Kaltsoyannis, J. Phys. Chem. C 126, 11426, 2022; Lukens et al., Chemical Science, 2023; and Itoh et al., Journal of Luminescence, 2009).", "With spin–orbit coupling a gap in r²SCAN+U is usually too narrow, so it needn't be nearer the real one than the gap without.", "r²SCAN+U can choose the wrong magnetic order, or give one to a crystal that really has none."], "caution": "The crystal's structure or ground state is in some doubt; see the notes after the results.", "values": {"sites": {"Np": {"isomer_shift_mm_per_s": -8, "quadrupole_coupling_mm_per_s": null}}}, "structure": {"cell": {"a": 6.022, "b": 6.171, "c": 10.548, "beta": 125.12}, "sites": [["Sr", "4e", 0.2373, 0.046, 0.7511], ["U", "2a", 0, 0, 0], ["Np", "2d", 0.5, 0, 0.5], ["O", "4e", 0.1425, 0.2032, 0.4396], ["O", "4e", 0.2405, 0.7021, 0.4411], ["O", "4e", 0.3589, 0.0443, 0.251]], "relaxed_in": "r²SCAN+U (U = 1 eV on uranium and 1 eV on Np)", "starting_structure": "a calculated one from the Alexandria database"}, "ground_state": {"method": "r²SCAN+U", "program": "dft", "energy_above_hull_meV_per_atom": 15, "magnetic_order": "ferromagnetic"}, "notes_on_the_results": {"notes": ["At Np the calculation gives a quadrupole coupling eQVzz of +24.36 mm/s, from Vzz = +12.4 at 59° to its shortest bond (to O) and η = 0.37, with Vzz in 10²¹ V/m².", "No quadrupole coupling is given as a value, since the f shell may be partly filled, and this calculation can't be relied on for which of its orbitals are filled.", "No hyperfine field is given, since at Np it usually comes mostly from the 5f electrons' orbital moment, which needs spin–orbit coupling.", "The remaining notes are on the crystal's structure and ground state.", "The electrons with a U may settle in several states, and this is the lowest that a search found in this cell."]}, "run_times": {"this_property": ["r²SCAN single point (20 atoms, 36 k-points, spin-polarised): 83 s on 4 vCPUs (Intel Xeon).", "r²SCAN single point (20 atoms, 108 k-points, spin-polarised): 1.9 min on 16 vCPUs (Intel Xeon).", "r²SCAN single point with electric field gradients (20 atoms, 108 k-points, spin-polarised, 800 eV cutoff): 4.4 min on 16 vCPUs (Intel Xeon).", "Together these used 1.8 vCPU-hours."]}}